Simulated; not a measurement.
{"formula": "Fe2CoIr5", "space_group": "I4/mmm", "property": "Bader charges", "method": {"name": "r²SCAN, with Bader's analysis of the density", "program": "our DFT code", "known_error": "In our tests on over 100 crystals, our DFT code's and VASP's mean charges of an element differed by 0.01 e in the median, and by about 0.3 e at most, in perchlorates, where our DFT code's match a calculation with all the electrons."}, "notes": ["Sites are numbered by element in the order of the structure's list, and are given only where an element's atoms differ by 0.05 e or more.", "A Bader charge is not an oxidation state: in a salt it's usually smaller, and in an alloy it also counts how the atoms share the space.", "Our own script averages the atoms' charges, and gives any maximum of the density on a bond between two like atoms of a non-metal or metalloid to those atoms.", "Electrons between the atoms, as in an electride, count as an atom's unless the density has a maximum there.", "The values leave out spin–orbit coupling.", "The remaining notes are on the crystal's structure and ground state.", "r²SCAN puts the magnetic metals Cr, Fe and Co too low in energy beside many of their compounds, so one that has been made can seem unstable, most of all where that element is among its competing phases.", "r²SCAN can give a metal moments that are too large, or that the real one lacks, and can choose the wrong order."], "values": {"mean_charges_e": {"Fe": 0.84, "Co": 0.45, "Ir": -0.42}, "charges_of_unlike_sites_e": {"Ir1": -0.29, "Ir2": -0.46}, "mean_basin_volumes_Å3": {"Fe": 9.2, "Co": 10.1, "Ir": 15.8}}, "structure": {"cell": {"a": 5.385, "c": 7.411}, "sites": [["Fe", "4c", 0, 0.5, 0], ["Co", "2a", 0, 0, 0], ["Ir", "2b", 0, 0, 0.5], ["Ir", "8f", 0.25, 0.25, 0.25]], "relaxed_in": "r²SCAN", "starting_structure": "a calculated one from the Alexandria database"}, "ground_state": {"method": "r²SCAN", "program": "our DFT code", "energy_above_hull_meV_per_atom": 51, "magnetic_order": "antiferromagnetic"}, "run_times": {"this_property": ["Our DFT code, r²SCAN single point with Bader charges (16 atoms, 400 k-points, spin-polarised): 33 s on 16 vCPUs (AMD EPYC)."]}}